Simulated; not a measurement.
{"series": "Loss of L from SiCl2L as a neutral molecule, in the gas", "what_changes": "the ligand L", "about": "These values are gathered from the members' own records, and the series may have further members that aren't given here. A pair of members is compared in the methods that have both. The methods disagree on it if two put it in opposite orders, each by more than any stated margin, and it's otherwise too close to tell if one is within that margin. Signs are counted likewise. A percentage is null where the mean size is within the margin. Agreement between methods doesn't show that they're right.", "quantities": [{"quantity": "the reaction's enthalpy at 298 K, in kJ/mol", "methods_and_checks": ["Single points, in Gaussian bases, on PBE0-D3(BJ) structures, with shared vibrational and spin–orbit terms. CCSD(T) is in a triple-zeta basis, with MP2's correction to quadruple zeta. A member may never have been made. The check that follows covers only the members that are marked as within it. On 25 measured binding enthalpies of neutral ligands (mostly CO on transition metals, and amines and ethers on group 13), ωB97M-V is off by a mean of 13 kJ/mol (12%), and misses the marks that were set beforehand."], "members": [{"member": "SiCl2(C2H4) (L = C2H4, ethylene)", "ωB97M-V": 91.9, "PBE0-D3(BJ)": 118.1, "r²SCAN-D4": 119.3, "ωB97M(2)": 95.8, "CCSD(T)": 93.2}, {"member": "SiCl2(CO) (L = CO, carbonyl)", "ωB97M-V": -9.8, "PBE0-D3(BJ)": 17.6, "r²SCAN-D4": 25.0, "ωB97M(2)": -8.2, "CCSD(T)": -9.8}, {"member": "SiCl2(PH3) (L = PH3, phosphine)", "ωB97M-V": 28.1, "PBE0-D3(BJ)": 48.2, "r²SCAN-D4": 42.8, "ωB97M(2)": 28.7, "CCSD(T)": 27.2}, {"member": "SiCl2(PMe3) (L = PMe3, trimethylphosphine)", "ωB97M-V": 100.3, "PBE0-D3(BJ)": 125.2, "r²SCAN-D4": 119.3, "ωB97M(2)": 102.0, "CCSD(T)": 100.0}, {"member": "SiCl2(AsH3) (L = AsH3, arsine)", "ωB97M-V": 17.3, "PBE0-D3(BJ)": 33.7, "r²SCAN-D4": 26.9, "ωB97M(2)": 18.3, "CCSD(T)": 14.4}, {"member": "SiCl2(NH3) (L = NH3, ammine)", "ωB97M-V": 86.0, "PBE0-D3(BJ)": 94.8, "r²SCAN-D4": 92.3, "ωB97M(2)": 86.1, "CCSD(T)": 83.1}, {"member": "SiCl2(NH2Me) (L = NH2Me, methylamine)", "ωB97M-V": 107.1, "PBE0-D3(BJ)": 115.4, "r²SCAN-D4": 113.3, "ωB97M(2)": 108.9, "CCSD(T)": 106.5}, {"member": "SiCl2(NHMe2) (L = NHMe2, dimethylamine)", "ωB97M-V": 115.9, "PBE0-D3(BJ)": 122.8, "r²SCAN-D4": 120.5, "ωB97M(2)": 119.2, "CCSD(T)": 117.7}, {"member": "SiCl2(NMe3) (L = NMe3, trimethylamine)", "ωB97M-V": 113.5, "PBE0-D3(BJ)": 118.8, "r²SCAN-D4": 116.0, "ωB97M(2)": 117.7, "CCSD(T)": 116.5}, {"member": "SiCl2(py) (L = py, pyridine)", "ωB97M-V": 99.0, "PBE0-D3(BJ)": 108.3, "r²SCAN-D4": 105.8, "ωB97M(2)": 102.5, "CCSD(T)": 99.5}, {"member": "SiCl2(NCMe) (L = NCMe, acetonitrile)", "ωB97M-V": 36.9, "PBE0-D3(BJ)": 49.9, "r²SCAN-D4": 50.5, "ωB97M(2)": 37.6, "CCSD(T)": 34.2}, {"member": "SiCl2(OH2) (L = OH2, aqua)", "ωB97M-V": 48.2, "PBE0-D3(BJ)": 50.5, "r²SCAN-D4": 50.4, "ωB97M(2)": 44.8, "CCSD(T)": 39.9}, {"member": "SiCl2(OMe2) (L = OMe2, dimethyl ether)", "ωB97M-V": 65.1, "PBE0-D3(BJ)": 65.1, "r²SCAN-D4": 65.1, "ωB97M(2)": 65.8, "CCSD(T)": 63.3}, {"member": "SiCl2(thf) (L = thf, tetrahydrofuran)", "ωB97M-V": 79.2, "PBE0-D3(BJ)": 78.9, "r²SCAN-D4": 79.9, "ωB97M(2)": 80.0, "CCSD(T)": 77.3}, {"member": "SiCl2(SMe2) (L = SMe2, dimethyl sulfide)", "ωB97M-V": 69.6, "PBE0-D3(BJ)": 85.5, "r²SCAN-D4": 82.5, "ωB97M(2)": 69.8, "CCSD(T)": 67.5}], "agreement": {"margin": 4.0, "all methods": {"on_each_member's_sign": {"agree": 14, "disagree": 1}, "on_each_pair's_order": {"agree": 88, "disagree": 5, "too_close_to_tell": 12}}, "PBE0-D3(BJ) against ωB97M-V": {"on_each_member's_sign": {"agree": 14, "disagree": 1}, "on_each_pair's_order": {"agree": 92, "disagree": 4, "too_close_to_tell": 9}, "mean_difference": 12.3, "mean_absolute_difference_as_percent_of_the_mean_size": 17.3, "mean_absolute_difference_in_changes_between_members_as_percent_of_their_mean_size": 24.5}, "r²SCAN-D4 against ωB97M-V": {"on_each_member's_sign": {"agree": 14, "disagree": 1}, "on_each_pair's_order": {"agree": 91, "disagree": 3, "too_close_to_tell": 11}, "mean_difference": 10.8, "mean_absolute_difference_as_percent_of_the_mean_size": 15.1, "mean_absolute_difference_in_changes_between_members_as_percent_of_their_mean_size": 24.9}, "ωB97M(2) against ωB97M-V": {"on_each_member's_sign": {"agree": 15, "disagree": 0}, "on_each_pair's_order": {"agree": 102, "disagree": 0, "too_close_to_tell": 3}, "mean_difference": 1.38, "mean_absolute_difference_as_percent_of_the_mean_size": 2.6, "mean_absolute_difference_in_changes_between_members_as_percent_of_their_mean_size": 4.7}, "CCSD(T) against ωB97M-V": {"on_each_member's_sign": {"agree": 15, "disagree": 0}, "on_each_pair's_order": {"agree": 103, "disagree": 0, "too_close_to_tell": 2}, "mean_difference": -1.19, "mean_absolute_difference_as_percent_of_the_mean_size": 2.9, "mean_absolute_difference_in_changes_between_members_as_percent_of_their_mean_size": 6.5}}}, {"quantity": "the length of the bond that breaks, in Å", "methods_and_checks": ["Relaxed in PBE0-D3(BJ), in the DFT code. On 33 measured gas-phase bond lengths, PBE0-D3(BJ) is off by a mean of 0.009 Å (0.5%), and passes the marks that were set beforehand."], "members": [{"member": "SiCl2(CO) (L = CO, carbonyl)", "PBE0-D3(BJ)": 2.087}, {"member": "SiCl2(PH3) (L = PH3, phosphine)", "PBE0-D3(BJ)": 2.457}, {"member": "SiCl2(PMe3) (L = PMe3, trimethylphosphine)", "PBE0-D3(BJ)": 2.363}, {"member": "SiCl2(AsH3) (L = AsH3, arsine)", "PBE0-D3(BJ)": 2.653}, {"member": "SiCl2(NH3) (L = NH3, ammine)", "PBE0-D3(BJ)": 2.035}, {"member": "SiCl2(NH2Me) (L = NH2Me, methylamine)", "PBE0-D3(BJ)": 2.017}, {"member": "SiCl2(NHMe2) (L = NHMe2, dimethylamine)", "PBE0-D3(BJ)": 2.027}, {"member": "SiCl2(NMe3) (L = NMe3, trimethylamine)", "PBE0-D3(BJ)": 2.07}, {"member": "SiCl2(py) (L = py, pyridine)", "PBE0-D3(BJ)": 2.015}, {"member": "SiCl2(NCMe) (L = NCMe, acetonitrile)", "PBE0-D3(BJ)": 1.999}, {"member": "SiCl2(OH2) (L = OH2, aqua)", "PBE0-D3(BJ)": 2.09}, {"member": "SiCl2(OMe2) (L = OMe2, dimethyl ether)", "PBE0-D3(BJ)": 2.028}, {"member": "SiCl2(thf) (L = thf, tetrahydrofuran)", "PBE0-D3(BJ)": 1.972}, {"member": "SiCl2(SMe2) (L = SMe2, dimethyl sulfide)", "PBE0-D3(BJ)": 2.447}]}]}